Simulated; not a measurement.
{"formula": "LiCr(PO4)(OH)", "space_group": "P-1", "property": "magnetic ground state among collinear orders", "method": {"name": "r²SCAN+U (U = 1 eV on Cr)", "program": "dft", "known_error": "On oxides and halides with a U in our tests, it told rightly whether a magnet has a net moment or is an antiferromagnet in 158 of 184, missed measured ordered moments by 0.3 μB on average, and gave an order to 10 of 11 that really have none. Its competing phases and elements may have used any of our builds. Put on one zero, their energies agreed within 0.13 meV per atom in nine of ten, but about one magnetic run in fifty ended in another state."}, "notes": ["The moments are spins alone, and a site's is that within a sphere whose radius is about 0.4 of its atom's shortest bond.", "A label such as Cr1 counts that element's sites, in the structure's order.", "In our tests on oxides, the gap in r²SCAN with a U missed measured ones by 0.5 eV on average, and was about as often too wide as too narrow."], "caution": "Some of these results are doubtful; see the notes after them.", "structure": {"cell": {"a": 5.085, "b": 5.311, "c": 7.214, "alpha": 106.65, "beta": 109.19, "gamma": 97.69}, "sites": [["Li", "2i", 0.2549, 0.6066, 0.1767], ["Cr", "1a", 0, 0, 0], ["Cr", "1b", 0, 0, 0.5], ["H", "2i", 0.3553, 0.0694, 0.3469], ["P", "2i", 0.3227, 0.6385, 0.7684], ["O", "2i", 0.1108, 0.6597, 0.8818], ["O", "2i", 0.1587, 0.954, 0.2768], ["O", "2i", 0.2661, 0.7879, 0.6122], ["O", "2i", 0.3109, 0.3387, 0.6631], ["O", "2i", 0.3675, 0.244, 0.0669]], "relaxed_in": "r²SCAN+U (U = 1 eV on Cr)", "starting_structure": "a calculated one from the Materials Project"}, "values": {"magnetic_order": "ferromagnetic", "kind_of_order_is_decided_in_this_method": false, "net_moment_μB_per_formula_unit": 3.0, "magnetisation_T": 0.41, "site_moments_μB": {"Cr1": 2.43, "Cr2": 2.47}, "list_of_orders": [{"order": "parallel spins", "energy_meV_per_magnetic_atom": 0}, {"order": "spins opposed in none of the Cr1–Cr2 pairs at 3.61 Å, all of the Cr1–Cr1 pairs at 5.09 Å and all at 5.31 Å", "energy_meV_per_magnetic_atom": 0.3}, {"order": "spins opposed in none of the Cr1–Cr2 pairs at 3.61 Å, none of the Cr1–Cr1 pairs at 5.09 Å and all at 5.31 Å", "energy_meV_per_magnetic_atom": 1.1}, {"order": "spins opposed in all of the Cr1–Cr2 pairs at 3.61 Å, none of the Cr1–Cr1 pairs at 5.09 Å and all at 5.31 Å", "energy_meV_per_magnetic_atom": 7.1}]}, "ground_state": {"method": "r²SCAN+U", "program": "dft", "energy_above_hull_meV_per_atom": 0}, "notes_on_the_results": {"notes": ["By their coarse meshes of k-points, the list's energies can be several meV off.", "The magnetic order is undecided, since the lowest states are too close to rank with confidence. One of them has opposed spins and no net moment, and the values are for another.", "This is the lowest state found from 14 collinear starts. The list's distances and energies, per Cr, are from rougher runs with fewer k-points, on the structure relaxed from parallel spins. With the full k-points, and relaxed only where that promised a gain, the best other state lies 0.3 meV per Cr higher. The gap depends on the order: in r²SCAN+U and on the same k-points, another state, with opposed spins and no net moment, has a gap that is 0.27 eV wider. The list leaves out further states, from +1.3 up."]}}